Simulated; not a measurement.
{"formula": "Cu3(PO4)2", "space_group": "P2_1/c", "property": "orbital make-up of the electronic states", "method": {"name": "r²SCAN+U (U = 3 eV on Cu), with Löwdin's projections of the states", "program": "our DFT code", "known_error": "In our tests on eleven compounds of Cr to Ni, VASP's U, which acts on other orbitals than our DFT code's, gave the d states 1 to 9 points more of the valence edge, in one made the lowest empty state another band's, and moved the d states' centre up by up to 0.4 eV and the anion's p down by up to 0.6 in the five where those were compared, while another choice of orbitals often changes a share by 10 to 60% of itself."}, "notes": ["Our DFT code projects the states on free atoms' orbitals, made orthogonal by Löwdin's method, and our own script averages over energy, so counts and shares are approximate.", "A shell's centre is the mean energy of the middle 80% of its filled states, over all its element's atoms, and its marks are the means around their 10% and 90% points. Its count includes its share of the bonds, so a formally empty shell has one too.", "What a shell has below the lowest energy that is counted, as in the 2s bands of N, O and F, is left out, so its count can be short.", "Energies are from the valence-band top, and states are counted down to −12 eV. A shell may have gaps between its marks, so its centre is a mean and needn't be a level. Weight in a distant band can pull a mark far out, and the centre too.", "The U lowers the filled states of the shell that it acts on and raises the empty ones, so these figures depend on its size.", "The shares of the highest filled and the lowest empty state are means over any states that are degenerate with them. Those within 0.3 eV can differ, since a flatter band nearby can outweigh that state.", "The rest of the states lies in shells that aren't named, such as most elements' outer s, or in no orbital, as between the atoms. Most metals' empty p shells aren't projected on, so their neighbours' counts and shares take in part of that weight.", "The remaining notes are on the crystal's structure and ground state.", "In our tests on ten oxides and oxychlorides of divalent Cu, the gap in r²SCAN with a U missed measured ones by 0.4 eV on average, and was from 1.0 too narrow to 0.4 too wide.", "r²SCAN+U can choose the wrong magnetic order, or give one to a crystal that really has none."], "caution": "The crystal's structure or ground state is in some doubt; see the notes after the results.", "structure": {"cell": {"a": 5.244, "b": 11.342, "c": 4.952, "beta": 111.72}, "sites": [["Cu", "2a", 0, 0, 0], ["Cu", "4e", 0.3691, 0.1577, 0.7397], ["P", "4e", 0.2439, 0.6166, 0.1123], ["O", "4e", 0.0142, 0.1847, 0.4228], ["O", "4e", 0.2394, -0.0001, 0.7816], ["O", "4e", 0.2792, 0.5841, 0.8245], ["O", "4e", 0.5052, 0.6836, 0.3093]], "relaxed_in": "r²SCAN+U (U = 3 eV on Cu)", "starting_structure": "a guess, made by putting other elements into another crystal's structure, and relaxing or resizing it with learned potentials"}, "values": {"filled_shells": {"Cu 3d": {"electrons_per_atom": 9.2, "centre_eV": -3.21, "lower_mark_eV": -5.5, "upper_mark_eV": -1.3}, "P 3p": {"electrons_per_atom": 1.1, "centre_eV": -5.37, "lower_mark_eV": -6.8, "upper_mark_eV": -2.1}, "O 2p": {"electrons_per_atom": 5.1, "centre_eV": -3.21, "lower_mark_eV": -6.9, "upper_mark_eV": -0.5}}, "shares_within_0.3_eV_of_the_valence_band_top_percent": {"O 2p": 79, "Cu 3d": 18, "the rest": 2}, "shares_within_0.3_eV_of_the_conduction_band_bottom_percent": {"Cu 3d": 71, "O 2p": 23, "P 3p": 1, "the rest": 5}, "shares_of_the_highest_filled_state_percent": {"O 2p": 76, "Cu 3d": 22, "the rest": 2}, "shares_of_the_lowest_empty_state_percent": {"Cu 3d": 73, "O 2p": 19, "P 3p": 2, "the rest": 6}}, "ground_state": {"method": "r²SCAN+U", "program": "our DFT code", "energy_above_hull_meV_per_atom": 6, "magnetic_order": "antiferromagnetic", "kind_of_order_is_decided_in_this_method": false}, "notes_on_the_results": {"notes": ["The remaining notes are on the crystal's structure and ground state.", "The crystal lies 6 meV per atom above another structure of this formula, one from the Materials Project in space group P-1.", "The magnetic order is undecided, since the lowest states are too close to rank with confidence.", "The gap depends on the order: in r²SCAN+U and on the same k-points, another state, with a net moment of 1.0 μB per formula unit, has a gap that is 0.16 eV narrower.", "The electrons with a U may settle in several states, and this is the lowest that a search found in this cell."]}, "run_times": {"this_property": ["Our DFT code, r²SCAN+U single point with density of states (26 atoms, 90 k-points, 720-point k-mesh for the density of states, spin-polarised): 3.1 min on 16 vCPUs (AMD EPYC)."]}}